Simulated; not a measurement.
{"formula": "SrYIn", "space_group": "I4/mmm", "property": "plasma frequency and Fermi velocity", "method": {"name": "r²SCAN", "program": "The DFT code and BoltzTraP2 26.3.1", "known_error": "In our tests on 28 metals, its plasma frequencies missed the measured ones by 13% in the median and were mostly too high, most of all in the magnets Fe and FeSn, at 1.7 and 2.6 times the measured."}, "notes": ["BoltzTraP2 interpolated the bands from 1624 irreducible k-points. The sums over the Fermi surface are at 300 K, without spin–orbit coupling. The plasma frequency is Drude's, unscreened. All electrons are taken to have one mean free path λ, which isn't calculated. Correlations that make electrons heavier are left out."], "caution": "Some of these results are doubtful; see the notes after them.", "values": {"plasma_frequency_eV": 1.12, "rms_fermi_velocity_1e5_m_per_s": 2.66, "resistivity_times_mean_free_path_1e-16_ohm_m2": 121, "lowest_plasma_frequency_eV": 0.59, "highest_plasma_frequency_eV": 1.31, "resistivity_times_mean_free_path_along_best_axis_1e-16_ohm_m2": 94.5, "resistivity_times_mean_free_path_along_worst_axis_1e-16_ohm_m2": 283}, "structure": {"cell": {"a": 5.196, "c": 15.947}, "sites": [["Sr", "4e", 0, 0, 0.1766], ["Y", "4c", 0, 0.5, 0], ["In", "4e", 0, 0, 0.3874]], "relaxed_in": "r²SCAN", "starting_structure": "a calculated one from the Alexandria database"}, "ground_state": {"method": "r²SCAN", "program": "dft", "energy_above_hull_meV_per_atom": 63, "magnetic_order": "none"}, "notes_on_the_results": {"notes": ["The plasma frequency is 1.31 eV in the ab plane and 0.59 along c, with a root mean square of 1.12. On their own k-mesh, these sums have 0.24 states per eV and atom at the Fermi level.", "The resistivity times λ is 94.5 × 10⁻¹⁶ Ω m² in the ab plane and 283 along c, with a harmonic mean of 121.", "In this method it has few carriers, whose number rests on a slight overlap of the bands, so these figures are only rough."]}, "run_times": {"this_property": ["r²SCAN single point with band energies, 2 runs (6 atoms, 243 k-points): 12 s (bands at 100 k-points) and 17 s (bands at 46 k-points) on 4 vCPUs (Intel Xeon).", "r²SCAN single point with band energies, 7 runs (6 atoms, 243 k-points): from 7 s (bands at 244 k-points) to 21 s (bands at 1,624 k-points) on 16 vCPUs (Intel Xeon), summing to 67 s.", "BoltzTraP2, band interpolation and Boltzmann transport, 5 runs (6 atoms, 5 bands): from 2 s (46 irreducible k-points) to 14 s (1,624 irreducible k-points) on 4 vCPUs (AMD EPYC), summing to 23 s.", "Together these used 21 vCPU-minutes."]}}